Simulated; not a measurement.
{"material": "amorphous Si₃₇Se₆₃", "nominal_atomic_percent": {"Se": 63.0, "Si": 37.0}, "how_its_cells_were_made": "A learned potential (a NEP) cooled 6 melts of about 100 atoms (starting temperature 1200 K) at 0.7 K/ps, under 0.3 GPa, and another, PET-MAD, annealed them. VASP, in r²SCAN+rVV10 without spin, then relaxed each glass's atoms and volume at 0 K. The melts were cooled under a load, which was chosen to bring six trial glasses near their measured densities. So fast a quench leaves more disorder than a real glass has, and the composition may really crystallise or unmix.", "cell": "Number 5 of 6. One cell's values scatter about the glass's.", "atoms_in_the_cell": {"Se": 63, "Si": 37}, "structure": {"method": "A learned potential's quench, last relaxed in r²SCAN+rVV10 by our DFT code.", "cubic_cell_side_angstrom": 14.385, "positions_angstrom": {"Se": [[2.11, 8.31, 0.88], [14.05, 11.01, 5.24], [10.63, 1.37, 13.84], [7.07, 8.4, 6.12], [6.53, 9.11, 2.28], [3.05, 1.11, 3.48], [13.29, 8.95, 13.16], [9.59, 12.05, 2.8], [6.26, 4.77, 8.83], [3.09, 3.4, 6.23], [6.44, 5.11, 4.08], [5.77, 14.32, 12.89], [7.46, 2.46, 1.06], [1.55, 11.47, 14.34], [9.28, 5.71, 6.67], [14.07, 2.77, 0.44], [1.16, 5.65, 13.23], [1.65, 11.65, 7.79], [0.66, 8.45, 7.6], [4.27, 13.94, 7.34], [1.92, 0.29, 12.78], [4.08, 2.41, 10.49], [13.59, 6.24, 2.05], [12.74, 6.19, 5.68], [8.29, 11.41, 8.24], [4.86, 10.05, 8.09], [7.78, 5.85, 0.63], [10.14, 4.29, 9.8], [8.47, 7.67, 9.45], [8.08, 1.38, 4.72], [2.62, 5.56, 9.01], [10.9, 9.17, 6.79], [9.95, 8.97, 0.54], [5.84, 13.98, 2.16], [11.09, 2.74, 6.32], [7.45, 3.37, 12.14], [4.01, 7.46, 4.82], [8.76, 12.35, 13.52], [11.73, 5.06, 13.55], [2.79, 4.89, 2.41], [2.1, 8.41, 11.09], [3.85, 12.36, 10.75], [9.61, 7.29, 3.6], [11.6, 0.84, 3.21], [14.14, 3.52, 7.85], [10.73, 13.6, 10.48], [0.17, 13.52, 2.4], [1.15, 0.56, 9.38], [12.79, 2.26, 11.23], [7.0, 8.95, 13.04], [0.14, 11.73, 10.87], [3.12, 11.79, 4.24], [11.11, 13.02, 6.3], [10.36, 10.13, 11.35], [13.5, 6.58, 10.36], [10.13, 4.02, 2.78], [12.39, 12.44, 13.78], [14.29, 3.33, 4.07], [12.95, 10.07, 1.95], [6.47, 11.86, 4.98], [7.63, 1.32, 9.31], [0.65, 0.19, 5.83], [3.98, 2.55, 14.38]], "Si": [[8.05, 8.87, 3.94], [10.07, 2.26, 4.29], [14.12, 11.1, 13.02], [8.98, 10.09, 13.18], [7.84, 8.12, 0.64], [13.79, 5.03, 0.15], [4.77, 6.4, 2.69], [1.82, 13.63, 3.93], [1.67, 2.21, 4.95], [1.43, 10.19, 3.97], [8.09, 0.53, 2.34], [9.01, 2.51, 10.7], [6.66, 10.63, 6.86], [8.28, 5.47, 2.86], [0.58, 6.74, 6.06], [1.45, 6.69, 2.38], [13.01, 3.92, 5.91], [2.0, 13.87, 7.6], [12.32, 2.85, 13.38], [0.88, 10.05, 1.68], [9.08, 7.86, 7.29], [5.76, 1.14, 0.5], [8.45, 5.43, 8.8], [11.24, 13.11, 3.97], [6.29, 2.93, 10.24], [8.6, 11.04, 4.52], [4.01, 1.27, 12.51], [10.79, 1.23, 11.57], [0.3, 7.47, 12.11], [1.78, 13.36, 10.95], [9.79, 11.18, 6.51], [13.17, 11.89, 3.34], [3.78, 12.01, 8.51], [10.67, 12.2, 12.27], [1.53, 4.82, 7.17], [1.1, 7.21, 9.44], [1.83, 7.83, 4.38]]}}, "density": {"method": "The volume that VASP's r²SCAN+rVV10 gave after the learned potential's quench.", "known_error": "It was about 4% under the measured density in 32 chalcogenide glasses and films.", "g_per_cm3": 3.36}, "thermal_conductivity": {"method": "Calculated by the harmonic theory of Allen and Feldman, in r²SCAN+rVV10 without spin, by our plane-wave PAW DFT code. That relaxed the cell's atoms again at its volume, to 0.003 eV/Å, and found its force constants by perturbation theory, at 300 eV and Γ. They were interpolated to 4×4×4 wavevectors, with the long-ranged forces of the Born charges. A mode's diffusivity sums its couplings to the others by the heat flux, and we gave that sum's delta function a Gaussian's standard deviation of 0.53 meV, which is four spacings of the lower half of the modes. The modes have Bose–Einstein statistics, and the structure is frozen at every temperature. Anharmonicity, the long free paths of sound waves, any electrons' heat and a film's interfaces are left out.", "known_error": "It usually reads low, and it failed its check on changes. For about 35 chalcogenide glasses and films at room temperature, it gave a median of about 0.75 of the measured value, and 0.6 to 1.15 for eight in ten. Most bulk selenides read about 0.7, as did Ge₂Sb₂Te₅, the best-measured film, while one laboratory's films and two Te-rich glasses mostly read high. It followed the changes among bulk Ge–Ga–Se glasses, but among like tellurides it did worse than assuming none. Other temperatures are unchecked, and many such glasses soften or crystallise below 600 K.", "at_300_k_w_per_m_k": 0.177, "along_x_y_and_z_at_300_k_w_per_m_k": [0.139, 0.221, 0.171], "by_temperature_w_per_m_k": {"100 K": 0.139, "150 K": 0.156, "200 K": 0.166, "250 K": 0.173, "300 K": 0.177, "400 K": 0.182, "500 K": 0.184, "600 K": 0.186}}, "dielectric_response": {"method": "Perturbation theory in r²SCAN+rVV10 by our DFT code, on one shifted k-point, with the ions' part from the harmonic modes at Γ. One soft mode can dominate that part in a cell.", "known_error": "These weren't checked against measurements, and defect levels in a quenched cell's gap can inflate them. In 99 chalcogenide cells the electronic constant was a median 6% above that of a method in VASP, and the static one 9%.", "electronic_dielectric_constant": 5.18, "static_dielectric_constant": 6.81, "mean_born_charges_e": {"Se": -1.18, "Si": 2.01}}, "run_times": ["r²SCAN+rVV10 relaxation, perturbation theory with a field and Allen–Feldman sums in our DFT code (100 atoms): 820 s on 16 vCPUs (AMD EPYC)."]}